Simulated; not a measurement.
{"formula": "CaMn3Al9", "space_group": "C2/m", "property": "relaxed structure and formation energy", "method": {"name": "r²SCAN", "program": "dft", "known_error": "On magnetic metals in our tests, it missed measured formation enthalpies by 0.08 eV per atom and volumes by 2% on average. Its competing phases and elements may have used any of our builds. Put on one zero, their energies agreed within 0.13 meV per atom in nine of ten, but about one magnetic run in fifty ended in another state."}, "notes": ["A learned potential took the relaxation's first steps, and DFT finished it. No distortion of lower symmetry was looked for, except any that an order of spins or orbitals brings, so the crystal may be unstable against one.", "The hull is built from a list of measured and predicted phases of these elements, in the same method. Most of those were relaxed by a learned potential and then loosely by DFT, which in a few left the potential's cell as it was.", "In our tests the cohesive energies of 22 transition metals missed by 0.4 eV per atom on average, and a compound carries its elements' errors in proportion.", "The states at the Fermi level are averaged over about 0.1 eV.", "A label such as Mn1 counts that element's sites, in the structure's order.", "The formation energy is relative to fcc Ca, antiferromagnetic δ-Mn (lower in r²SCAN than its usual form) and fcc Al.", "Our list of phases has no other structure of this formula, so none was compared.", "The relaxed crystal is itself among the listed phases, one from the Materials Project.", "r²SCAN can give a metal moments that are too large, or that the real one lacks, and can choose the wrong order."], "caution": "Some of these results are doubtful; see the notes after them.", "values": {"formation_energy_eV_per_atom": -0.271, "energy_above_hull_meV_per_atom": 3, "cohesive_energy_eV_per_atom": 3.66, "band_gap_eV": 0.0, "states_at_fermi_level_per_eV_per_atom": 0.39, "unenhanced_sommerfeld_coefficient_mJ_per_K2_per_mol_of_atoms": 0.92, "density_g_per_cm3": 3.57, "volume_Å3_per_atom": 16.03, "magnetic_order": "antiferromagnetic", "kind_of_order_is_decided_in_this_method": true, "net_moment_μB_per_formula_unit": 0.0, "dimensions_of_bonding": 3, "is_polar": false, "nearest_neighbours_Å": {"Mn–Al": 2.55, "Ca–Al": 3.13}, "neighbours": {"Ca": "14 Al at 3.13 to 3.40 Å and 6 Mn (2 at 3.43 and 4 at 3.45 Å)", "Mn1": "10 Al (2 at 2.57, 4 at 2.60 and 4 at 2.76 Å) and 2 Ca at 3.43 Å [icosahedron]", "Mn2": "8 Al at 2.55 to 2.72 Å, 2 Mn at 2.57 Å and 2 Ca at 3.45 Å [icosahedron]", "Al1": "2 Mn at 2.57 Å, 8 Al (4 at 2.67 and 4 at 2.79 Å) and 2 Ca at 3.40 Å [icosahedron]", "Al2": "3 Mn (1 at 2.55 and 2 at 2.60 Å), 7 Al at 2.67 to 2.91 Å and 2 Ca at 3.23 and 3.29 Å [distorted icosahedron]", "Al3": "3 Mn (1 at 2.67, 1 at 2.72 and 1 at 2.76 Å), 10 Al at 2.71 to 3.29 Å and 1 Ca at 3.13 Å"}, "lowest_mixture_of_other_formulas": [{"formula": "Mn3Al10", "space_group": "P6_3/mmc", "share_of_atoms": 0.4, "formation_energy_eV_per_atom": -0.214, "structure_is_from": "the Materials Project"}, {"formula": "Mn3Al5", "space_group": "I4/mmm", "share_of_atoms": 0.369, "formation_energy_eV_per_atom": -0.283, "structure_is_from": "Alexandria"}, {"formula": "CaAl2", "space_group": "Fd-3m", "share_of_atoms": 0.231, "formation_energy_eV_per_atom": -0.363, "structure_is_from": "the Materials Project"}], "energy_above_that_mixture_meV_per_atom": 3}, "structure": {"cell": {"a": 5.136, "b": 12.822, "c": 6.805, "beta": 111.55}, "sites": [["Ca", "2a", 0, 0, 0], ["Mn", "2d", 0, 0.5, 0.5], ["Mn", "4e", 0.25, 0.25, 0], ["Al", "2c", 0, 0, 0.5], ["Al", "8j", 0.0983, 0.3865, 0.2187], ["Al", "8j", 0.1784, 0.1756, 0.3427]], "relaxed_in": "r²SCAN", "before_relaxation": {"source": "a calculated one from the Materials Project", "space_group": "C2/m", "cell": {"a": 5.169, "b": 12.734, "c": 6.737, "beta": 111.68}, "sites": [["Ca", "2a", 0, 0, 0], ["Mn", "2d", 0, 0.5, 0.5], ["Mn", "4e", 0.25, 0.25, 0], ["Al", "2c", 0, 0, 0.5], ["Al", "8j", 0.0985, 0.3837, 0.2208], ["Al", "8j", 0.1741, 0.1745, 0.3346]]}}, "notes_on_the_results": {"notes": ["Against the structure on which the magnetic orders were first compared, the lowest one's relaxation strains the crystal by up to 1.5% and shifts atoms by up to 0.05 Å."]}, "run_times": {"relaxation_and_ground_state": ["The learned potential PET-OMat, first guess at the structure, which DFT may not use (13 atoms): 10 s on 4 vCPUs (AMD EPYC).", "r²SCAN single point, 13 runs (spin-polarised): from 11 s (13 atoms, 48 k-points) to 98 s (26 atoms, 240 k-points) on 4 vCPUs, summing to 10 min.", "r²SCAN single point, 7 runs: from 4 s (13 atoms, 240 k-points, light settings) to 37 s (26 atoms, 135 k-points, spin-polarised, light settings) on 16 vCPUs, summing to 2.4 min.", "r²SCAN single point, 2 runs (26 atoms, spin-polarised, light settings): 3 s (135 k-points) and 4 s (120 k-points) on one H100 GPU.", "r²SCAN relaxation, 3 runs (spin-polarised): from 12 s (13 atoms, 240 k-points, 7 steps) to 23 s (13 atoms, 240 k-points, 5 steps) on 16 vCPUs, summing to 57 s.", "r²SCAN relaxation (13 atoms, 240 k-points, spin-polarised, 5 steps): 48 s on 4 vCPUs (Intel Xeon 6975P-C).", "r²SCAN single point with band energies (26 atoms, 240 k-points, bands at 150 k-points, spin-polarised): 37 s on 16 vCPUs (AMD EPYC).", "Together these used 1.8 vCPU-hours and 7 s of an H100."]}}